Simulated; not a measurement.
{"formula": "Rh3Bi2Se2", "space_group": "C2/m", "property": "plasma frequency and Fermi velocity", "method": {"name": "r²SCAN", "program": "The DFT code and BoltzTraP2 26.3.1", "known_error": "In our tests on 28 metals, its plasma frequencies missed the measured ones by 13% in the median and were mostly too high, most of all in the magnets Fe and FeSn, at 1.7 and 2.6 times the measured."}, "notes": ["BoltzTraP2 interpolated the bands from 3977 irreducible k-points. The sums over the Fermi surface are at 300 K, without spin–orbit coupling. The plasma frequency is Drude's, unscreened. All electrons are taken to have one mean free path λ, which isn't calculated. Correlations that make electrons heavier are left out."], "structure": {"cell": {"a": 11.469, "b": 8.406, "c": 8.357, "beta": 132.49}, "sites": [["Rh", "4e", 0.25, 0.25, 0], ["Rh", "4g", 0, 0.2376, 0], ["Rh", "4i", 0.255, 0, 0.7696], ["Bi", "4i", 0.0087, 0, 0.7617], ["Bi", "4i", 0.4848, 0, 0.213], ["Se", "8j", 0.2181, 0.2796, 0.683]], "relaxed_in": "r²SCAN", "starting_structure": "a calculated one from the Materials Cloud three-dimensional crystals database, as copied in the data set Massive Atomic Diversity"}, "values": {"plasma_frequency_eV": 2.23, "rms_fermi_velocity_1e5_m_per_s": 3.25, "resistivity_times_mean_free_path_1e-16_ohm_m2": 36.6, "lowest_plasma_frequency_eV": 1.89, "highest_plasma_frequency_eV": 2.76, "resistivity_times_mean_free_path_along_best_axis_1e-16_ohm_m2": 24.3, "resistivity_times_mean_free_path_along_worst_axis_1e-16_ohm_m2": 53.1}, "measured": ["Measured: plasma energy 3.47 eV (single crystal, in the basal plane, 295 K)."], "ground_state": {"method": "r²SCAN", "program": "dft", "energy_above_hull_meV_per_atom": 41, "magnetic_order": "none"}, "notes_on_the_results": {"notes": ["The plasma frequency is 2.76 eV at 3° from a, 1.91 at 3° from the normal to the ab plane and 1.89 along b, with a root mean square of 2.23.", "The resistivity times λ is 24.3 × 10⁻¹⁶ Ω m² at 2° from a, 45.6 along b and 53.1 at 2° from the normal to the ab plane, with a harmonic mean of 36.6."]}, "run_times": {"this_property": ["r²SCAN single point with band energies, 13 runs (14 atoms, 180 k-points): from 17 s (bands at 78 k-points) to 63 s (bands at 994 k-points) on 16 vCPUs (AMD EPYC), summing to 8.8 min.", "BoltzTraP2, band interpolation and Boltzmann transport, 4 runs (14 atoms, 6 bands): from 3 s (78 irreducible k-points) to 9 s (1,530 irreducible k-points) on 4 vCPUs (Intel Xeon), summing to 18 s.", "BoltzTraP2, band interpolation and Boltzmann transport (14 atoms, 6 bands, 3,977 irreducible k-points): 36 s on 32 vCPUs (Intel Xeon).", "Together these used 2.7 vCPU-hours."]}}